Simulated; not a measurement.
{"property": "migration barrier of a dopant or an impurity", "host": "CaF2", "host_structure": "fluorite-type", "guest": "La", "defect": "interstitial La", "charge": 3, "unpaired_electrons": 0, "choice_of_charge": "Only this charge was tried. It needn't be the stable one at a given Fermi level.", "definition": "The highest point of the lowest path that was found on which the guest can travel without end in at least one direction, counted from the defect's lowest form (a form is a relaxed local minimum), at a fixed charge and spin. As for diffusion in equilibrium, the path needn't pass through that form, though a guest that starts there has to get out of it first. The guest may take a host atom's site while that atom stays beside it (within 3.3 Å for the lowest form, unless the path has a lower one, and about 4.7 Å on the way, or 0.3 Å more in the larger cell). It leaves out the energy to form the defect, and any trapping at others.", "method": "Plane-wave PAW DFT in our DFT code, on the host's r²SCAN lattice, with the supercell fixed and all atoms free. Forms were relaxed from many starts and joined by climbing-image elastic bands, in r²SCAN at 420 eV, in 81 sites with one mean-value k-point. The search then went on from its low forms and hops in 324 sites with the Γ point. In all it took 212 relaxations and 159 bands in r²SCAN. r²SCAN's barrier is from single points on the deciding structures, at 520 eV with one mean-value k-point. HSE06's adds to each of those the change from r²SCAN to HSE06 in the 81-site cell, where both relaxed the forms and the bands. HSE06 had no search of its own. The barrier has no spin polarisation. Single points at 420 eV, with the searches' k-points, then tested the lowest form and the highest saddle against r²SCAN's triplet and, if that lay under 2.5 eV above, against a start with opposite spins. Warnings about magnetism can come from those. A charged cell has a uniform background, and no correction, which would nearly cancel in a barrier. There is no zero-point, thermal, spin–orbit or added dispersion term.", "known_errors": "Against measured barriers of interstitials, r²SCAN missed 13 in covalent semiconductors, mostly silicon, by 0.11 eV on average (at worst 0.75 too low); 5 of H, Li and He in TiO₂, SnO₂ and In₂O₃ by 0.42 eV on average (at worst 1.15 too low); and 10 loosely measured ones, most in nitrides, by 0.43 eV on average (at worst 1.15 too low). HSE06 did about as well. None was of a halogen or in HfO₂, ZrO₂ or Al₂O₃, and a measured barrier can include trapping or be along a harder direction. The search can miss a lower form or path. A second one, with other random starts and twice the effort, moved 3 of 97 barriers by over 0.1 eV. VASP, on the same structures, came within 0.02 eV of 18 r²SCAN barriers of closed-shell defects in hosts with a gap, on average, and 0.11 at worst.", "migration_barrier_eV": {"r2SCAN": 3.13, "HSE06": 3.1}, "r2SCAN_barrier_is_for_travel": "in all three dimensions", "directions": {"about": "These are r²SCAN's as relaxed, and those by extent count from form A. Directions and planes are in the conventional cell, and stand for their equivalents, which together may span more dimensions than one path does. All but the lowest had a lighter search, and so are upper bounds.", "r2SCAN_barriers_by_extent_of_travel_eV": {"in all three dimensions": 3.13}, "if_it_never_rests_on_a_host_site": {"r2SCAN_barrier_eV": 2.21, "from_a_form_whose_r2SCAN_energy_is_eV": 1.7, "which_is": "La between the sites. Nearest to the guest are 8 F at 2.33 to 2.34 Å."}}, "path": {"about": "Structures and energies here are r²SCAN's as relaxed, before the final single points, and energies count from form A. A letter stands for all of a form's copies by symmetry, and a hop may be taken either way. Up to five of the lowest forms are listed, with those on the path. Other atoms than those named may lie well off their sites.", "forms": {"A": {"r2SCAN_energy_eV": 0.0, "is": "La on a site of Ca, with a displaced Ca atom 3.1 Å from it. Nearest to the guest are 4 F at 2.30 Å and 4 F at 2.50 Å."}, "B": {"r2SCAN_energy_eV": 0.67, "is": "La 0.4 Å from a site of Ca, with a displaced Ca atom 3.2 Å from it. Nearest to the guest are 9 F at 2.25 to 2.66 Å."}, "C": {"r2SCAN_energy_eV": 0.67, "is": "La 0.5 Å from a site of Ca, with a displaced Ca atom 3.2 Å from it. Nearest to the guest are 10 F at 2.26 to 2.79 Å."}, "D": {"r2SCAN_energy_eV": 0.78, "is": "La 0.3 Å from a site of Ca, with a displaced Ca atom 3.2 Å from it. Nearest to the guest are 9 F at 2.27 to 2.63 Å."}, "E": {"r2SCAN_energy_eV": 0.84, "is": "La 0.4 Å from a site of Ca, with a displaced Ca atom 3.2 Å from it. Nearest to the guest are 9 F at 2.23 to 2.61 Å."}, "F": {"r2SCAN_energy_eV": 1.7, "is": "La between the sites. Nearest to the guest are 8 F at 2.33 to 2.34 Å."}, "G": {"r2SCAN_energy_eV": 2.01, "is": "La between the sites. Nearest to the guest are 9 F at 2.33 to 2.47 Å."}, "H": {"r2SCAN_energy_eV": 2.03, "is": "La between the sites. Nearest to the guest are 9 F at 2.36 to 2.49 Å."}, "I": {"r2SCAN_energy_eV": 2.05, "is": "La between the sites. Nearest to the guest are 9 F at 2.38 to 2.47 Å."}, "J": {"r2SCAN_energy_eV": 2.31, "is": "La between the sites. Nearest to the guest are 9 F at 2.31 to 2.59 Å."}, "K": {"r2SCAN_energy_eV": 3.04, "is": "La 0.3 Å from a site of Ca, with a displaced Ca atom 3.2 Å from it. Nearest to the guest are 6 F at 2.25 to 2.37 Å and 2 F at 2.61 Å."}}, "hops": [{"hop": 1, "between": ["A", "K"], "largest_moves": "Ca by 2.4 Å", "r2SCAN_energies_along_it_eV": [0.0, 0.44, 2.41, 3.13, 3.08, 3.04], "is_the_highest": true}, {"hop": 2, "between": ["A", "B"], "largest_moves": "F by 1.6 Å and F by 1.6 Å", "r2SCAN_energies_along_it_eV": [0.0, 0.18, 0.63, 0.71, 0.69, 0.67]}, {"hop": 3, "between": ["B", "G"], "largest_moves": "F by 2.5 Å, Ca by 2.1 Å, La by 2.1 Å, F by 1.9 Å, F by 1.4 Å and F by 1.1 Å", "r2SCAN_energies_along_it_eV": [0.67, 0.83, 1.04, 1.5, 2.08, 2.6, 2.75, 2.57, 2.11, 2.01]}, {"hop": 4, "between": ["G", "I"], "largest_moves": "F by 1.2 Å", "r2SCAN_energies_along_it_eV": [2.01, 1.98, 2.0, 2.06, 2.05]}, {"hop": 5, "between": ["H", "I"], "largest_moves": "F by 2.3 Å", "r2SCAN_energies_along_it_eV": [2.03, 2.22, 2.32, 2.24, 2.1, 2.05]}, {"hop": 6, "between": ["J", "H"], "largest_moves": "F by 1.4 Å", "r2SCAN_energies_along_it_eV": [2.31, 2.33, 2.13, 2.12, 2.08, 2.03]}, {"hop": 7, "between": ["F", "J"], "largest_moves": "F by 1.6 Å, F by 1.3 Å and La by 0.5 Å", "r2SCAN_energies_along_it_eV": [1.7, 1.72, 1.8, 2.13, 2.33, 2.31]}], "a_sequence_of_hops_that_repeats": [1, 1, 2, 3, 4, 5, 6, 7, 7, 6, 5, 4, 3, 2], "at_the_highest_saddle": "Nearest to the guest are 6 F at 2.26 to 2.38 Å and 2 F at 2.58 to 2.67 Å."}, "r2SCAN_as_relaxed_by_sites_in_the_supercell_eV": {"81": 3.17, "324": 3.13, "81, for the larger cell's form and saddle": 3.17}, "structures": {"about": "The cells are the host's r²SCAN ones. The atoms are those within 4.5 Å of the guest, in Å from it, as r²SCAN relaxed them. The saddle needn't lie beside the lowest form.", "space_group": "Fm-3m (225)", "conventional_cell_ang": [[5.439, 0.0, 0.0], [0.0, 5.439, 0.0], [0.0, 0.0, 5.439]], "supercell_ang": [[0.0, 0.0, 16.316], [16.316, 0.0, 0.0], [0.0, 16.316, 0.0]], "lowest_form": ["La 0.00 0.00 0.00", "F -1.41 -1.41 -1.15", "F 1.41 1.41 -1.15", "F -1.41 1.41 -1.15", "F 1.41 -1.41 -1.15", "F 1.30 -1.31 1.69", "F 1.30 1.31 1.69", "F -1.31 1.31 1.69", "F -1.31 -1.30 1.69", "Ca 0.00 0.00 3.11", "Ca 2.83 0.00 -2.57", "Ca 0.00 2.83 -2.57", "Ca -2.83 0.00 -2.57", "Ca 0.00 -2.83 -2.57", "Ca 2.81 2.81 0.22", "Ca -2.81 2.81 0.22", "Ca 2.81 -2.81 0.22", "Ca -2.81 -2.81 0.22", "Ca 0.00 3.03 3.00", "Ca 0.00 -3.03 3.00", "Ca -3.03 0.00 3.00", "Ca 3.03 0.00 3.00", "F -1.37 -1.37 -3.81", "F 1.37 1.36 -3.81", "F -1.37 1.36 -3.81", "F 1.37 -1.37 -3.81", "F 1.36 4.07 -1.12", "F -4.07 1.36 -1.12", "F 4.07 -1.36 -1.12", "F 4.07 1.36 -1.12", "F -1.36 4.07 -1.12", "F -1.36 -4.07 -1.12", "F 1.36 -4.07 -1.12", "F -4.07 -1.36 -1.12"], "highest_saddle": ["La 0.00 0.00 0.00", "F 1.30 -1.39 -1.21", "F 1.14 1.50 -1.25", "F -1.48 -1.46 -1.06", "F -1.92 1.15 -0.72", "F 1.08 -1.28 1.69", "F 1.11 1.34 1.62", "F -1.48 -1.33 1.65", "F -1.46 1.36 1.77", "Ca -0.41 0.02 3.22", "Ca -3.14 0.04 1.12", "Ca 2.64 0.04 -2.65", "Ca -0.21 -2.80 -2.59", "Ca 2.63 -2.81 0.20", "Ca 2.60 2.87 0.20", "Ca -0.15 2.93 -2.65", "Ca -3.05 0.07 -2.55", "Ca 2.76 0.04 3.00", "F -1.55 1.42 -3.62", "F 1.14 -1.33 -3.83", "F 3.80 1.40 -1.16", "Ca -2.99 -2.97 0.20", "F -4.04 -1.06 -0.79", "Ca -0.20 -3.01 3.03", "F 3.90 -1.33 -1.16", "F 1.18 1.42 -3.87", "Ca -0.22 3.06 3.00", "F -1.60 -1.31 -3.77", "F 3.82 -1.34 1.56", "F 1.14 -4.04 -1.13", "Ca -3.10 3.06 0.14", "F 3.84 1.42 1.56", "F 1.15 4.14 -1.16", "F -1.58 4.03 -1.20"]}, "warnings_in_any_run_including_those_set_aside": {"cutoff_below_recommended": "The cutoff of 420 eV is below the recommended 500 eV.", "neb_end_point": "The last end point is at least 0.593 eV higher than another geometry on the same side of the energy maximum, so the barrier from this end point is underestimated.", "barrier_in_doubt": "The path is highest at an end point, so it has no barrier, to the accuracy of force_tolerance."}, "run_times": ["a first look at one charge, with several r²SCAN relaxations side by side, in our DFT code (82 atoms): 126 s on 16 vCPUs (AMD EPYC).", "a stretch of the search, which is many r²SCAN relaxations and elastic bands, in our DFT code, 6 runs (82 to 325 atoms): 46 to 6,532 s each on 16 vCPUs (AMD EPYC, Intel Xeon).", "r²SCAN single point, in our DFT code, 2 runs (82 atoms): 20 to 28 s each on 16 vCPUs (AMD EPYC).", "r²SCAN single point, at the higher cutoff and on the finer mesh, in our DFT code, 3 runs (325 atoms): 153 to 161 s each on 16 vCPUs (AMD EPYC, Intel Xeon).", "relaxations in r²SCAN and then in HSE06, in our DFT code (82 atoms): 57 s on 16 vCPUs (AMD EPYC).", "elastic bands in r²SCAN and then in HSE06, with their ends' relaxations, in our DFT code, 2 runs (82 atoms): 339 to 354 s each on 16 vCPUs (AMD EPYC).", "HSE06 single point, in our DFT code (82 atoms): 57 s on 16 vCPUs (AMD EPYC).", "r²SCAN single points that test a closed shell against spin-polarised states, in our DFT code, 3 runs (82 to 325 atoms): 59 to 531 s each on 16 vCPUs (AMD EPYC)."]}